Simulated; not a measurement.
{"formula": "FeSc2NpO8", "space_group": "Cmmm", "property": "relaxed structure and formation energy", "method": {"name": "r²SCAN+U (U = 2.5 eV on Fe and 1 eV on Np)", "program": "dft", "known_error": "On 18 oxides and halides of Np and Pu in our tests, each left out of the fit of its elements' energies, it missed measured formation enthalpies by 0.04 eV per atom on average, but, partly against estimated enthalpies, it put some halides 0.05 to 0.27 too low."}, "notes": ["A learned potential took the relaxation's first steps, and DFT finished it. No distortion of lower symmetry was looked for, except any that an order of spins or orbitals brings, so the crystal may be unstable against one.", "The values with spin–orbit coupling rest on a further run, with no atom moved and the spins started along c. All the others leave it out.", "The hull is built from a list of measured and predicted phases of these elements, in the same method. Most of those were relaxed by a learned potential and then loosely by DFT, which in a few left the potential's cell as it was.", "The energies of the metals with a U, and of O₂, F₂ and Cl₂, each have a shift that is fitted to measured formation enthalpies.", "A label such as O1 counts that element's sites, in the structure's order.", "Our list of phases has no other structure of this formula, so none was compared.", "Neptunium has no stable isotope, so this crystal is radioactive.", "Its gap is called direct or indirect in the zone of the magnetic cell, which is twice as large as the crystal's primitive cell and folds its bands.", "The formation energy isn't corrected for spin–orbit coupling.", "In our tests on oxides, the gap in r²SCAN with a U missed measured ones by 0.5 eV on average, and was about as often too wide as too narrow.", "With spin–orbit coupling a gap in r²SCAN+U is usually too narrow, so it needn't be nearer the real one than the gap without.", "r²SCAN+U can choose the wrong magnetic order, or give one to a crystal that really has none."], "values": {"formation_energy_eV_per_atom": -2.865, "energy_above_hull_meV_per_atom": 110, "band_gap_eV": 1.18, "gap_is_direct": false, "least_direct_gap_eV": 1.23, "density_g_per_cm3": 5.8, "volume_Å3_per_atom": 12.19, "magnetic_order": "antiferromagnetic", "kind_of_order_is_decided_in_this_method": true, "net_moment_μB_per_formula_unit": 0.0, "band_gap_with_spin_orbit_eV": 0.99, "dimensions_of_bonding": 3, "is_polar": false, "nearest_neighbours_Å": {"Fe–O": 1.95, "Np–O": 1.98, "Sc–O": 2.02}, "neighbours": {"Fe": "6 O (2 at 1.95 and 4 at 2.11 Å) [FeO₆ octahedron, angles 76 to 104°]", "Sc": "6 O (2 at 2.02, 2 at 2.14 and 2 at 2.18 Å) [ScO₆ octahedron, angles 75 to 100°]", "Np": "6 O (2 at 1.98 and 4 at 2.03 Å) [NpO₆ octahedron, angles 80 to 100°]", "O1": "1 Fe at 1.95 Å and 2 Sc at 2.02 Å", "O2": "1 Np at 1.98 Å and 2 Sc at 2.18 Å", "O3": "1 Np at 2.03 Å, 1 Fe at 2.11 Å and 1 Sc at 2.14 Å"}, "shortest_distances_of_other_pairs_Å": {"Sc–Sc": 2.98, "Fe–Np": 3.22, "Fe–Sc": 3.63, "Sc–Np": 3.73}, "lowest_mixture_of_other_formulas": [{"formula": "Sc2NpO6", "space_group": "P4_2/mnm", "share_of_atoms": 0.75, "formation_energy_eV_per_atom": -3.494, "structure_is_from": "Alexandria"}, {"formula": "Fe2O3", "space_group": "R-3c", "share_of_atoms": 0.208, "formation_energy_eV_per_atom": -1.703, "structure_is_from": "the Materials Project"}, {"formula": "O2", "share_of_atoms": 0.042}], "energy_above_that_mixture_meV_per_atom": 110}, "structure": {"cell": {"a": 6.608, "b": 6.871, "c": 6.443}, "sites": [["Fe", "2a", 0, 0, 0], ["Sc", "4l", 0, 0.5, 0.2316], ["Np", "2d", 0, 0, 0.5], ["O", "4g", 0.2947, 0, 0], ["O", "4h", 0.2997, 0, 0.5], ["O", "8n", 0, 0.1889, 0.2581]], "relaxed_in": "r²SCAN+U (U = 2.5 eV on Fe and 1 eV on Np)", "before_relaxation": {"source": "a calculated one from the Alexandria database", "space_group": "Cmmm", "cell": {"a": 6.684, "b": 6.947, "c": 6.478}, "sites": [["Fe", "2a", 0, 0, 0], ["Sc", "4l", 0, 0.5, 0.2314], ["Np", "2d", 0, 0, 0.5], ["O", "4g", 0.296, 0, 0], ["O", "4h", 0.2991, 0, 0.5], ["O", "8n", 0, 0.1884, 0.2575]]}}, "notes_on_the_results": {"notes": ["Through its 6 O, Fe shares edges with 2 Np, and corners with 8 Sc. Through its 6 O, Sc shares edges with 2 Sc, and corners with 4 Fe and 4 Np. Through its 6 O, Np shares edges with 2 Fe, and corners with 8 Sc.", "The formation energy is relative to Fe's fitted energy, hcp Sc (ferromagnetic in r²SCAN, unlike the real metal; the moments lower that metal by about 40 meV per Sc atom), Np's fitted energy and O₂'s fitted energy.", "Occupations of the d and f shells' natural orbitals, out of 1 for each spin, with U = 2.5 eV on Fe and 1 eV on Np: Fe, majority 1.00 × 2, 0.99 × 2, 0.98 and minority 0.26, 0.23, 0.12, 0.09, 0.06; Np, majority 0.41, 0.39, 0.37, 0.23, 0.21, 0.19, 0.02 and minority 0.41, 0.39, 0.36, 0.24, 0.19, 0.16, 0.02."]}, "run_times": {"relaxation_and_ground_state": ["The learned potential PET-OMat, first guess at the structure, which DFT may not use (12 atoms): 14 s on 4 vCPUs (AMD EPYC).", "r²SCAN+U single point, 8 runs (12 atoms): from 15 s (144 k-points, light settings) to 72 s (256 k-points, spin-polarised) on 4 vCPUs (Intel Xeon), summing to 5.0 min.", "r²SCAN+U single point, 7 runs (spin-polarised): from 6 s (24 atoms, 72 k-points, light settings) to 29 s (24 atoms, 128 k-points) on 16 vCPUs, summing to 99 s.", "r²SCAN+U relaxation, 2 runs (12 atoms, 144 k-points, spin-polarised): 44 s (7 steps) and 78 s (9 steps) on 16 vCPUs (Intel Xeon).", "r²SCAN+U search for the lowest filling of the orbitals (12 atoms, 3×3×3 k-mesh, spin-polarised, light settings): 42 s on 4 vCPUs (Intel Xeon).", "r²SCAN+U single point with band energies, 3 runs (24 atoms, spin-polarised): from 19 s (24 k-points, bands at 12 k-points) to 68 s (128 k-points, bands at 93 k-points) on 16 vCPUs (Intel Xeon), summing to 2.5 min.", "r²SCAN+U+SOC single point with band energies, 2 runs (24 atoms, 24 k-points): 49 s (bands at 12 k-points) and 19 min (with a search for the band edges over many further k-points) on 16 vCPUs.", "Together these used 7.4 vCPU-hours."]}}